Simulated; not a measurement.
{"material": "amorphous SiO₂/largely crystalline HfO₂ with an oxide layer of 75% Ga and 25% Y", "family": "dipole layers between amorphous silica and largely crystalline hafnia", "design": {"dopant": "Ga", "codopant": "Y", "share": 25}, "added_cations_1e14_per_cm2": {"Ga": 5.44, "Y": 1.81}, "method": "Learned potentials made this structure. NEP89 quenched the two films, and PET-MAD relaxed them, and then, with every mass set to 25 u, melted the middle of the stack at 5000 K, held it at 3200 K for 4.5 ps, cooled it to 1400 K in 9 ps and then to 100 K, and relaxed it. r²SCAN at 500 eV (PAW, Γ point, dipole correction) then relaxed it for up to 12 steps, towards 0.12 eV/Å. Atoms tagged 0 stayed where the potentials put them, and those tagged 2 moved as one body. The undoped stacks' and crystalline oxides' values were calculated beforehand in the DFT code, with the same PAW files. A threshold shift is the vacuum step of a blank, which is the same stack with a layer of HfO₂, less this stack's.", "check_against_measurements": "This method missed its check: for six elements, differences between mean shifts were 0.32 V off, where 0.25 was allowed and predicting no change gives 0.44. That supports a large change's direction, and not its size. The other quantities are unchecked. No measured shift was compared for Ga. Measured with Y alone, in other stacks: −0.14 V for 0.1 nm of its oxide, and −0.22 V for 0.7 nm (Zheng et al., IEEE Transactions on Electron Devices, 2022).", "limits": "There is no silicon channel, gate metal or fixed charge, and the layer was put at the interface by hand. The potentials have no explicit long-range electrostatics. PET-MAD's energies favour large dipoles more than r²SCAN's do, so it probably exaggerates differences between layers. The slab's free faces can set its gap. The melt's height is fixed by an assumed volume for each oxide, which the added thickness mostly repeats.", "note": "This is one small glass. Its step scatters from glass to glass by 0.6 to 1.2 V, depending on the layer, so only the mean of many is a prediction. A state's shares are as the DFT code divides it among the atoms, and another division would give other shares.", "zero_of_the_shifts": "The blank only adds HfO₂ to HfO₂, which should shift nothing, yet its vacuum step lies 0.26 ± 0.05 V from that of the stack with no layer, for an unknown cause. So the zero of these shifts is unsure by about that much, and those from the blank were mostly more negative than the measured ones. This layer's mean shift is negative from the blank and positive from the stack with no layer, so the calculation doesn't show which way it moves a threshold.", "threshold_shift_of_all_cells_V": {"mean": -0.03, "standard_error": 0.063, "cells": 128, "mean_from_the_stack_with_no_layer": 0.234}, "r2SCAN": {"vacuum_step_hafnia_less_silica_eV": -1.449, "slab_gap_eV": 4.06, "highest_filled_state_shares": {"O": 0.95, "Si": 0.02, "Hf": 0.02, "Ga": 0.0, "Y": 0.0}, "lowest_empty_state_shares": {"O": 0.51, "Si": 0.03, "Hf": 0.23, "Ga": 0.22, "Y": 0.01}, "threshold_shift_V": 0.902, "largest_force_left_eV_per_angstrom": 0.058, "dopants": {"Ga": {"effective_coordination_number": 4.23, "oxygen_bond_angstrom": 1.878, "share_of_its_oxygens_on_Si": 0.63, "share_of_its_oxygens_on_Hf": 0.26}, "Y": {"effective_coordination_number": 5.99, "oxygen_bond_angstrom": 2.313, "share_of_its_oxygens_on_Si": 0.45, "share_of_its_oxygens_on_Hf": 0.55}}, "Si_O_Si_bridges": 40, "oxygens_on_one_Si": 16, "O_O_bonds": 0}, "structure_from_the_learned_potentials": {"cell_angstrom": [10.5, 10.5, 29.0], "elements": "O O Si Si O O O O O Si O O O Si Si Si O O Si O Si O O Si O Si O Si O O O O O O O Si Si O Si O Si Si Si O O O Si Si O Si O O O O Si O O Si O O O O O O Si O O O O O Si O Hf O O O O Hf Hf Hf O O O O O Hf O Hf O Hf O O O O Hf Hf O O Hf O O O Hf Hf Hf O O O O Hf O O Hf O O Hf Hf O O O O O O O O Hf O Hf O O O O Hf O O O Hf Hf O Hf O O Hf O O Ga O Ga O O O Ga O O O O Ga Y O Y O Ga O Ga", "tags": "01011100010100111110101100111011011000000010000101000001101110110101001122121222111121212111222212121112122211222112112212211112111212212221121211111111111111111111", "positions_angstrom": [[4.548, 9.423, 6.423], [9.881, 3.528, 9.482], [1.286, 8.733, 9.032], [0.646, 2.579, 9.865], [6.291, 2.042, 12.4], [2.995, 1.024, 10.646], [8.358, 1.677, 8.594], [8.595, 7.397, 7.887], [8.01, 4.345, 7.699], [5.037, 6.771, 10.216], [7.079, 8.586, 5.934], [0.465, 1.513, 11.079], [4.397, 6.359, 8.81], [4.321, 5.8, 7.314], [6.222, 0.732, 11.432], [3.494, 7.409, 15.181], [9.178, 8.823, 10.239], [7.828, 7.777, 12.109], [8.912, 5.622, 16.101], [0.946, 1.65, 8.576], [9.396, 7.48, 9.306], [2.76, 8.645, 8.345], [6.045, 1.252, 9.9], [5.028, 3.055, 12.699], [8.089, 6.135, 5.708], [7.242, 4.876, 6.354], [7.612, 10.452, 11.474], [3.39, 2.462, 10.043], [5.034, 10.225, 11.864], [6.336, 0.711, 5.452], [6.286, 7.812, 9.946], [4.029, 6.992, 11.449], [6.229, 2.314, 7.491], [4.176, 2.393, 13.905], [7.462, 6.434, 15.991], [0.662, 1.818, 6.965], [0.393, 9.435, 6.358], [3.767, 2.085, 8.426], [6.037, 2.273, 5.893], [2.039, 2.406, 6.389], [8.977, 3.139, 8.163], [6.831, 1.205, 8.492], [1.658, 0.385, 11.31], [0.237, 0.528, 6.059], [6.647, 10.227, 7.871], [4.456, 2.57, 5.753], [3.451, 2.866, 7.008], [8.576, 9.199, 11.734], [1.895, 8.942, 5.916], [9.918, 2.731, 16.039], [9.952, 2.892, 6.88], [6.951, 3.549, 5.382], [3.434, 4.455, 7.29], [9.718, 8.455, 5.764], [8.378, 7.651, 6.3], [4.336, 3.209, 11.179], [2.038, 3.41, 10.043], [3.227, 8.516, 6.771], [9.445, 9.617, 13.003], [6.161, 3.309, 16.342], [1.863, 0.166, 12.872], [3.613, 6.975, 6.444], [10.065, 6.587, 15.618], [6.161, 5.748, 11.076], [6.135, 9.835, 6.373], [8.64, 6.291, 10.13], [0.512, 7.299, 9.209], [6.342, 5.293, 18.055], [0.296, 9.447, 7.971], [5.799, 5.492, 6.748], [7.335, 6.887, 10.86], [1.386, 9.519, 10.444], [1.442, 10.488, 22.088], [5.276, 8.743, 21.609], [9.044, 3.508, 19.544], [0.073, 10.492, 23.561], [1.175, 7.094, 19.952], [9.278, 1.738, 23.189], [1.441, 6.989, 22.087], [9.278, 8.737, 23.191], [9.785, 1.582, 14.931], [2.766, 0.27, 16.061], [3.892, 0.095, 19.677], [1.162, 10.322, 19.937], [5.322, 6.992, 23.567], [7.627, 6.998, 18.377], [8.133, 10.488, 23.617], [4.912, 5.131, 19.497], [2.553, 1.738, 21.805], [10.219, 5.216, 19.526], [3.657, 5.157, 17.69], [3.202, 8.671, 14.165], [0.074, 6.991, 23.562], [8.133, 3.489, 23.616], [4.026, 8.737, 23.192], [6.69, 6.989, 22.093], [5.527, 4.506, 13.339], [0.026, 5.244, 21.604], [2.48, 0.037, 18.144], [7.801, 1.739, 21.805], [1.012, 8.662, 17.88], [7.886, 9.804, 15.867], [7.407, 3.389, 17.982], [1.441, 3.489, 22.088], [5.011, 8.768, 19.51], [8.133, 6.988, 23.618], [5.322, 10.49, 23.566], [7.802, 5.24, 21.804], [9.127, 0.114, 19.405], [4.988, 1.772, 19.475], [7.804, 8.738, 21.805], [5.322, 3.49, 23.568], [4.025, 5.238, 23.194], [1.143, 5.347, 18.125], [1.102, 3.529, 19.912], [4.026, 1.737, 23.194], [7.677, 10.286, 18.032], [6.363, 8.696, 17.844], [0.027, 8.743, 21.605], [5.275, 5.243, 21.61], [3.914, 6.882, 19.728], [0.073, 3.49, 23.56], [2.881, 3.489, 23.616], [5.461, 10.111, 14.908], [9.099, 6.915, 19.81], [10.222, 1.824, 19.507], [6.489, 1.495, 18.016], [6.691, 10.488, 22.094], [6.458, 10.321, 19.89], [0.879, 3.302, 16.436], [8.893, 5.367, 17.762], [2.881, 10.488, 23.616], [2.481, 6.956, 18.302], [0.026, 1.743, 21.603], [2.555, 8.739, 21.801], [1.198, 1.642, 18.228], [9.278, 5.238, 23.19], [6.69, 3.489, 22.093], [5.275, 1.744, 21.61], [2.18, 3.514, 18.078], [4.846, 7.491, 16.117], [2.88, 6.988, 23.615], [10.285, 8.736, 19.524], [2.553, 5.239, 21.803], [3.722, 1.874, 17.769], [4.841, 9.291, 13.342], [3.715, 6.024, 14.375], [1.971, 10.136, 14.554], [8.902, 8.56, 17.965], [2.218, 7.26, 16.165], [3.784, 3.473, 19.683], [4.909, 6.196, 12.877], [3.526, 8.75, 18.12], [0.365, 9.501, 15.236], [6.37, 3.429, 19.82], [5.778, 7.722, 13.716], [0.469, 7.998, 16.208], [4.743, 1.505, 15.735], [9.06, 2.14, 17.399], [5.423, 5.237, 15.83], [6.406, 7.091, 19.962], [9.268, 10.348, 14.662], [8.971, 4.076, 15.596], [6.351, 8.569, 15.538]]}, "structure_after_r2SCAN": {"cell_angstrom": [10.5, 10.5, 29.0], "elements": "O O Si Si O O O O O Si O O O Si Si Si O O Si O Si O O Si O Si O Si O O O O O O O Si Si O Si O Si Si Si O O O Si Si O Si O O O O Si O O Si O O O O O O Si O O O O O Si O Hf O O O O Hf Hf Hf O O O O O Hf O Hf O Hf O O O O Hf Hf O O Hf O O O Hf Hf Hf O O O O Hf O O Hf O O Hf Hf O O O O O O O O Hf O Hf O O O O Hf O O O Hf Hf O Hf O O Hf O O Ga O Ga O O O Ga O O O O Ga Y O Y O Ga O Ga", "tags": "01011100010100111110101100111011011000000010000101000001101110110101001122121222111121212111222212121112122211222112112212211112111212212221121211111111111111111111", "positions_angstrom": [[4.548, 9.423, 6.423], [9.871, 3.51, 9.491], [1.286, 8.733, 9.032], [0.629, 2.558, 9.879], [5.89, 1.531, 12.504], [2.982, 1.0, 10.649], [8.358, 1.677, 8.594], [8.595, 7.397, 7.887], [8.01, 4.345, 7.699], [5.078, 6.825, 10.148], [7.079, 8.586, 5.934], [0.468, 1.483, 11.093], [4.397, 6.359, 8.81], [4.321, 5.8, 7.314], [6.038, 0.383, 11.355], [3.158, 6.696, 14.683], [9.084, 8.756, 10.114], [7.858, 7.576, 12.047], [8.573, 4.856, 15.64], [0.946, 1.65, 8.576], [9.404, 7.403, 9.269], [2.76, 8.645, 8.345], [6.07, 1.164, 9.919], [4.918, 2.823, 12.66], [8.089, 6.135, 5.708], [7.242, 4.876, 6.354], [7.478, 10.22, 11.566], [3.356, 2.43, 10.018], [4.891, 9.769, 11.511], [6.336, 0.711, 5.452], [6.401, 7.727, 9.862], [4.1, 7.065, 11.396], [6.229, 2.314, 7.491], [3.981, 2.508, 13.952], [7.118, 5.617, 15.622], [0.662, 1.818, 6.965], [0.393, 9.435, 6.358], [3.767, 2.085, 8.426], [6.037, 2.273, 5.893], [2.039, 2.406, 6.389], [8.977, 3.139, 8.163], [6.831, 1.205, 8.492], [1.645, 0.342, 11.303], [0.237, 0.528, 6.059], [6.647, 10.227, 7.871], [4.456, 2.57, 5.753], [3.451, 2.866, 7.008], [8.53, 9.022, 11.617], [1.895, 8.942, 5.916], [9.702, 2.085, 15.626], [9.952, 2.892, 6.88], [6.951, 3.549, 5.382], [3.434, 4.455, 7.29], [9.718, 8.455, 5.764], [8.378, 7.651, 6.3], [4.334, 3.145, 11.136], [2.021, 3.389, 10.052], [3.227, 8.516, 6.771], [9.577, 9.368, 12.739], [6.005, 2.57, 15.928], [1.947, 0.007, 12.832], [3.613, 6.975, 6.444], [9.68, 5.883, 15.164], [6.117, 5.649, 10.936], [6.135, 9.835, 6.373], [8.691, 6.157, 10.056], [0.512, 7.299, 9.209], [6.021, 4.489, 17.666], [0.296, 9.447, 7.971], [5.799, 5.492, 6.748], [7.376, 6.723, 10.781], [1.359, 9.49, 10.442], [1.09, 9.668, 21.641], [4.925, 7.922, 21.162], [8.71, 2.733, 19.197], [-0.279, 9.672, 23.114], [0.833, 6.28, 19.517], [8.927, 0.918, 22.742], [1.089, 6.168, 21.64], [8.927, 7.916, 22.744], [9.623, 0.906, 14.57], [2.521, -0.47, 15.751], [3.596, -0.684, 19.21], [0.837, 9.491, 19.49], [4.97, 6.171, 23.12], [7.293, 6.192, 17.895], [7.782, 9.668, 23.17], [4.579, 4.341, 19.077], [2.202, 0.918, 21.358], [9.896, 4.427, 19.085], [3.351, 4.356, 17.258], [2.867, 8.021, 13.745], [-0.278, 6.171, 23.115], [7.781, 2.669, 23.169], [3.674, 7.917, 22.745], [6.338, 6.168, 21.646], [5.724, 4.171, 13.15], [-0.326, 4.424, 21.157], [2.166, -0.758, 17.735], [7.45, 0.918, 21.358], [0.688, 7.798, 17.453], [7.566, 9.184, 15.498], [7.13, 2.644, 17.594], [1.089, 2.668, 21.641], [4.673, 7.954, 19.06], [7.781, 6.167, 23.171], [4.97, 9.67, 23.119], [7.45, 4.419, 21.357], [8.824, -0.645, 18.937], [4.666, 1.018, 19.037], [7.452, 7.918, 21.358], [4.97, 2.67, 23.12], [3.674, 4.418, 22.746], [0.824, 4.564, 17.692], [0.774, 2.734, 19.466], [3.674, 0.917, 22.747], [7.334, 9.509, 17.642], [6.01, 7.917, 17.332], [-0.325, 7.923, 21.158], [4.924, 4.423, 21.163], [3.561, 6.078, 19.299], [-0.279, 2.67, 23.113], [2.529, 2.669, 23.169], [5.056, 9.525, 14.509], [8.752, 6.099, 19.345], [9.903, 1.066, 19.049], [6.192, 0.729, 17.6], [6.339, 9.667, 21.647], [6.147, 9.469, 19.446], [0.686, 2.593, 15.996], [8.585, 4.535, 17.305], [2.53, 9.668, 23.169], [2.153, 6.147, 17.852], [-0.326, 0.923, 21.156], [2.203, 7.919, 21.354], [0.912, 0.858, 17.801], [8.926, 4.418, 22.743], [6.338, 2.669, 21.646], [4.923, 0.924, 21.162], [1.888, 2.732, 17.644], [4.479, 6.745, 15.648], [2.528, 6.168, 23.168], [9.95, 7.927, 19.076], [2.202, 4.419, 21.356], [3.457, 1.196, 17.346], [4.524, 8.661, 12.868], [3.489, 5.417, 13.749], [1.685, 9.473, 14.251], [8.547, 7.782, 17.551], [1.896, 6.426, 15.663], [3.458, 2.694, 19.314], [4.97, 5.784, 12.626], [3.192, 7.939, 17.691], [0.116, 8.808, 14.976], [6.04, 2.634, 19.416], [5.711, 7.292, 13.435], [0.182, 7.198, 15.756], [4.481, 0.916, 15.35], [8.854, 1.535, 16.994], [5.042, 4.421, 15.435], [6.065, 6.311, 19.494], [9.036, 9.716, 14.447], [8.777, 3.361, 15.068], [5.925, 8.0, 15.206]]}, "run_times": ["melt and quench of 2 cells with the learned potential PET-MAD, 64 runs (164 atoms): 2,656 to 9,174 s each on 4 vCPUs (AMD EPYC, Intel Xeon).", "r²SCAN relaxation, 128 runs (164 atoms): 116 to 869 s each on 16 vCPUs (AMD EPYC, Intel Xeon).", "HSE06 single point, 4 runs (164 atoms): 796 to 1,583 s each on 16 vCPUs (Intel Xeon)."]}